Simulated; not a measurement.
{"formula": "La3Ga5SnO14", "space_group": "P321", "property": "point defect", "of": {"defect": "interstitial H"}, "method": {"name": "r²SCAN supercell at one k-point, searched from several starting structures in PBEsol, corrected for its size, and set against HSE06's band edges", "program": "VASP 6.6.1, with our DFT code for the band edges and the permittivity, and pydefect 0.10.1 for the correction", "known_error": "Hydrogen's levels were 0.07 eV from measured ones on average in eight semiconductors, though in wide gaps it came out deep where a shallow state is also seen; formation energies were 0.5 eV off for Schottky and Frenkel pairs, nearly all in halides, and a like calculation of neutral oxygen vacancies was 0.8 eV off."}, "notes": ["Only its likeliest places were calculated, so a lower one may have been missed. Only the nearest neighbours are listed, so longer bonds may be left out. HSE06 often makes so wide a gap too narrow, by a few tenths of an eV or, in the widest, by over 2 eV, so levels may lie further from one edge or both than is given, and one just inside the true gap may be missed. The edges' error also passes into the formation energies of charged states, and of those with a shallow or localised carrier.", "The remaining notes are on the crystal's structure and ground state.", "The gap in r²SCAN is typically 20 to 30% too narrow, by our tests."], "caution": "Some of these results are doubtful; see the notes after them.", "values": {"host_band_gap_eV": 5.18, "stable_charges": [1, -1], "transition_levels": [{"charges": "+1/-1", "above_valence_band_eV": 3.85, "below_conduction_band_eV": 1.33}], "formation_energy_with_fermi_level_at_valence_band_top_eV": {"+1": -2.2, "-1": 5.49}, "formation_energy_with_fermi_level_in_mid_gap_eV": 0.39, "growth_for_these_energies": {"favours_the_defect": "most", "chemical_potentials_from_elements_at_0_K_eV": {"H": -0.71}, "in_equilibrium_with": ["H₂ gas at 1000 K and 1 bar"]}}, "structure": {"cell": {"a": 8.281, "c": 5.167}, "sites": [["La", "3e", 0.4279, 0, 0], ["Ga", "2d", "1/3", "2/3", 0.4697], ["Ga", "3f", 0.7558, 0, 0.5], ["Sn", "1a", 0, 0, 0], ["O", "2d", "1/3", "2/3", 0.8191], ["O", "6g", 0.0828, 0.2266, 0.7585], ["O", "6g", 0.147, 0.6886, 0.3049]], "relaxed_in": "r²SCAN", "starting_structure": "a measured one from the Crystallography Open Database"}, "ground_state": {"method": "r²SCAN", "program": "our DFT code", "energy_above_hull_meV_per_atom": 0, "magnetic_order": "none"}, "notes_on_the_results": {"notes": ["By its imaginary polar vibration the perfect crystal would distort at 0 K, and these numbers are for the undistorted form.", "Charges from +1 to −1 were calculated, in a supercell of 69 atoms whose images lie 9.8 Å apart. There, at one mean-value k-point, away from Γ, VASP relaxed eleven defect structures with PBEsol, and then, with r²SCAN, the best at each charge that the defect held. A relaxation stops, often at its first step in the second functional, once it is predicted to gain under 4 meV more in the first or 8 meV in the second, and that gain is counted. One that runs out of steps may have up to 50 meV left. The size correction (after Kumagai and Oba) uses a static permittivity taken as 19 to 112 by axis. In our DFT code's perturbation theory with r²SCAN a polar vibration is imaginary, at 20i cm⁻¹, so the crystal has no static permittivity of its own, and that vibration is taken as real and very soft.", "Aligned by the mean electrostatic potential, HSE06's valence-band top lies 0.77 eV below r²SCAN's, and its conduction-band bottom 0.30 eV above r²SCAN's, whose gap is 4.11 eV with the supercell's settings. These values leave out spin–orbit coupling, which hardly changes the ground state's gap. Unless it is said below, a deep level stays put while those edges move, so its depth changes by that edge's shift.", "The level (+1/−1) takes more than one electron at once (negative U), and there the charge 0 lies 1.33 eV higher by a hydrogen-like estimate.", "At a charge of +1, it has 1 O at 1.03 Å. At a charge of −1, it has 1 Ga at 1.80 Å and 2 La at 2.34 to 2.67 Å.", "H₂ is taken as no richer than at 1000 K and 1 bar, and all else is at 0 K. Steam and hydrogen's other gaseous compounds are counted only as solids at 0 K, so in a crystal that hydrogen reduces easily the true formation energy is higher. With the Fermi level less than 2.20 eV above the valence-band top its energy is below zero, so it would form until it had pushed the Fermi level back."]}, "run_times": {"this_property": ["Our DFT code, r²SCAN single point (23 atoms, 36 k-points): 14 s on 4 vCPUs (AMD EPYC).", "Our DFT code, HSE06 single point with band energies (23 atoms, 36 k-points, bands at 1 k-point): 1.8 min on 16 vCPUs (AMD EPYC).", "Our DFT code, r²SCAN single point with band energies (23 atoms, 72 k-points, bands at 4 k-points): 20 s on 4 vCPUs (AMD EPYC).", "Our DFT code, r²SCAN DFPT Γ-point phonons, permittivity and Born charges with their ground state (23 atoms, 36 k-points, further k-points of its own for the field's response): 80 s on 16 vCPUs (AMD EPYC).", "pydefect, finite-size charge corrections, 13 runs: 2 to 3 s each on 4 vCPUs, summing to 28 s.", "Its runs, timed or not, include those on the perfect crystal, and any on an element, but not those behind its hull of competing phases."]}}